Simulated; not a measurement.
{"title": "ClF₃ breaking the Si–O back bond of (*O)₂SiF₂, on α-quartz SiO₂(0001) with 9.7 geminal silanols per nm²", "sort": "cleavage of a back bond", "process": "chemical etching, by neutral molecules or atoms in a vacuum, with no ions, light or solvent", "equation": "(*O)₂SiF₂ + ClF₃(g) → (*O)SiF₃ + *OClF₂", "notation": "A star marks an atom that is bound to the rest of the solid, a dot a dangling bond, and (g) one molecule or atom in the gas.", "surface": "α-quartz SiO₂(0001) with 9.7 geminal silanols per nm². On the reacting Si atom, F and F took the place of OH and OH.", "molecules": ["ClF₃, chlorine trifluoride"], "series": [{"series": "A molecule breaks one of a surface atom's bonds (the proton's relay: none; the surface: α-quartz SiO₂(0001) with 9.7 geminal silanols per nm²; the site: 1; the bond: to *O (a back bond); the atom's end groups: F₂; the atom's bonds to the solid: 2)", "what_changes": "the etchant", "here": "ClF₃"}, {"series": "A molecule breaks one of a surface atom's bonds (the etchant: ClF₃; the proton's relay: none; the atom's end groups: F₂; the atom's bonds to the solid: 2; the kind of bond: one to the solid)", "what_changes": "the surface and its site", "here": "α-quartz SiO₂(0001) with 9.7 geminal silanols per nm²; site 1; (*O)₂SiF₂; bond to *O (a back bond)"}, {"series": "A molecule breaks one of a surface atom's bonds (the etchant: ClF₃; the proton's relay: none; the surface: α-quartz SiO₂(0001) with 9.7 geminal silanols per nm²; the site: 1; the atom's end groups at first: F₂; the kind of bond: one to the solid; the earlier steps' gas: HF)", "what_changes": "the number of earlier steps on that atom", "here": "0, (*O)₂SiF₂, bond to *O (a back bond)"}], "method": {"slab": "The slab was cut from the bulk crystal, with five planes of Si. Its lowest layers are held at the bulk's places, and their cut bonds are capped with OH. Its top was annealed with the learned potential PET-MAD-S 1.6, and r²SCAN+rVV10 then chose among several forms. For this record DFT relaxed all but the 56 held atoms of the slab's 145 (Si₃₅H₂₆O₈₂F₂), in a periodic cell of 12.88 by 12.88 Å at 120° (1.44 nm²) that is 27.5 Å high. The cell's sides and the held atoms' places were set beforehand, with our DFT code, another plane-wave PAW code.", "dft": "Plane-wave PAW DFT in VASP 6.6.1, with a cutoff of 500 eV, the Γ point alone, Gaussian smearing of 0.01 eV and a dipole correction. Each gas is one molecule in a box, at the same cutoff. The PAW datasets are VASP's Cl_h, F_GW_new, H_GW, O_GW_new and Si, whose projectors are applied in real space on slabs. Structures were converged on r²SCAN+rVV10's own forces, to 0.03 eV/Å unless a doubt says otherwise, by our optimiser, in which a learned potential only chooses the next point. Each energy is then a single point from a fresh start, with its total moment held at a whole number. Where a closed shell on a slab had orbitals that polarise easily, or a narrow gap, a start with opposed moments was tried too, and a triplet if that won, if the gap was narrow or, in r²SCAN+rVV10, if one atom had filled and empty levels close together. A molecule with a small gap was tried at other total moments. Other methods began from r²SCAN+rVV10's moments, and on a slab kept an open shell's total. The lowest state is given, and that search can miss a lower one. The values in HSE06-D3(BJ), rev-vdW-DF2 and RPBE are such single points on r²SCAN+rVV10's structures, and not those methods' own minima or saddles. RPBE has no dispersion term, so can put a state that dispersion binds, as it does a large adsorbed molecule, far too high. Short launches in RPBE start each run, seed its spins, and print the charges of r²SCAN+rVV10's orbitals, which they then hold still. Their energies and forces, of which VASP can warn, aren't used. HSE06's exact exchange is on VASP's coarser grid (PRECFOCK = Fast), which by an estimate puts about 1% of such cases off by 0.02 to 0.05 eV, or over 10% of a small value.", "search": "Paths were searched with the potential PET-MAD (PET-MAD-S 1.6, learned from r²SCAN without spin), with D3(BJ) added. From 4 choices of reacting atoms it relaxed 204 poses with the bonds half made, tried to climb from 35 of them to saddles, and drove the bonds from 16 other starts, and found 11 paths, repeats included. 6 of the lowest paths were then tried in DFT. The record gives one that runs downhill from the gas if there is one, and otherwise the lowest, preferring those without side reactions. Each saddle has a negative curvature in DFT, and was followed down on both sides. A lower path, or another reaction altogether, may exist. Any barrier between the gas and the path's start wasn't searched for in DFT. Beside those counts, a second search from 38 new starts, with another learned potential, offered DFT two further paths. Paths that begin after some other reaction were refused. That was so for 3 of the first search's tries, so another reaction may come first. The lowest product was also sought by a second search, from new starts.", "clusters": "A value “on a cluster” is the slab's in HSE06-D3(BJ), plus the named method's less HSE06-D3(BJ)'s on H4ClF5O2Si2, which is cut from each structure around the reacting atoms, with H on its 4 cut bonds. A gas is its own cluster. Those runs are PySCF's, all-electron and scalar-relativistic (X2C), with density fitting and no counterpoise correction. The functionals are in x2c-TZVPPall with added diffuse functions, and the VV10 and rVV10 terms are evaluated on densities that were converged without them. CCSD(T) is on restricted Hartree–Fock orbitals in x2c-TZVPPall, with a frozen core, and without the empty natural orbitals that MP2 and HSE06 hardly fill. MP2 adds those orbitals and the step to x2c-QZVPPall with diffuse functions, without extrapolating. Whatever the cluster leaves out, such as most of a molecule's binding by dispersion, stays the hybrid's. As a test of the cut, the change from r²SCAN+rVV10 to HSE06-D3(BJ) in the barrier differs by 0.00 eV between cluster and slab, or 0% of that value. In six steps of deposition, ωB97M-V's values on a cluster lay a mean 0.07 eV (6%) from its values on the whole slab in our DFT code, mostly binding more, and 0.19 eV (25%) for one adsorption.", "zero_point_terms": "They are harmonic, from the vibrations of 10 atoms at and around the reacting bonds, with all the others held. DFT's are from central differences of 0.03 Å, which soften the turning of an X–H, so that a free H₂'s or HF's reads up to about 200i cm⁻¹. "}, "known_errors": ["Where 17 saddles from the same search were set against experiments, mostly for small molecules on silicon and metals, r²SCAN+rVV10's energy from the gas was off by 0.38 eV on average (70% of their mean size), and too low in 16. Against seven measured activation energies of eliminations from silanes, halodisilanes and germanes in the gas, r²SCAN+rVV10 with zero-point terms was off by 0.18 eV on average (8%), and missed our mark on the changes between like reactions (0.28 eV off, or about 100% of their mean size). On those molecules ωB97M-V (7%) and CCSD(T) (5%) met our marks. The highest step of one atom's removal didn't predict the measured activation energies of eight whole etches of Si and SiO₂, and missed our mark. Three of those, all by halogens or their atoms, had a stage for which no path to a stable product was found, and the other five were off by 0.8 eV on average (about 80%). These checks, and any counts of repeated searches, are from calculations in our DFT code, another code. The quickest 26 of 28 steps that were searched afresh in both codes had the same sort of outcome, though in one a search found only a part of the path. Their r²SCAN+rVV10 barriers and other energies differed by a mean 0.018 eV (under 2%), and by at most 0.05 eV but for two reaction energies (0.13 and 0.28 eV), whose searches probably found different products. The other 2 weren't compared.", "In a random 44 steps with a whole barrier, a harder search from another seed moved that by a mean 0.04 eV (3%), and lowered no highest saddle by over 0.05 eV, but in two it found only a barrier 0.3 or 0.5 eV (5 or 48%) higher. Of eight with a partial or stray path, it lowered one by 1.05 eV (75% of those barriers' mean). Of 11 with no barrier, it gave a saddle in one. ", "Energies are electronic ones, extrapolated to no smearing, with no zero-point, thermal or entropy terms and no spin–orbit coupling. They hold for this slab and coverage, and the slab's size wasn't varied for this case."], "doubts": ["In this step both of the molecule's halves form new bonds. A step in which one atom is taken and the rest escapes as a radical wasn't searched, and may be easier."], "reacting_bonds": {"mechanism_searched": "The reacting Si atom gains F, and the O atom from which it parts gains ClF₂.", "site_and_mechanism": "directly", "bonds_to_form": ["Si85–F147", "O78–Cl146"], "bonds_to_break": ["F147–Cl146", "Si85–O78"]}, "outcome": "Two saddles were found on the path.", "values": [{"quantity": "barrier", "definition": "The energy of saddle 1 less that of the adsorbed complex. It's the path's largest rise from a minimum to a later saddle. The path itself starts 0.18 eV above the latter, and no barrier between those two was calculated. Each method takes its own largest such value, among the sound states that it calculated, so in HSE06-D3(BJ), RPBE and ωB97M-V on a cluster it's from the adsorbed complex to saddle 2.", "eV": {"r²SCAN+rVV10": 1.42, "CCSD(T) on a cluster": 1.57, "HSE06-D3(BJ)": 1.63, "rev-vdW-DF2": 1.43, "RPBE": 2.18, "ωB97M-V on a cluster": 1.59}, "agreement": "The slab's 3 methods with dispersion span 0.21 eV, or 15% of r²SCAN+rVV10's value.", "zero_point_term_to_add_eV": {"r²SCAN+rVV10": 0.0}}, {"quantity": "saddle's energy from the gas", "definition": "The energy of saddle 1 less that of the reactants apart. It's negative where the saddle lies below the gas's level. Each method takes its own largest such value, among the sound states that it calculated, so in HSE06-D3(BJ), RPBE and ωB97M-V on a cluster it's from the reactants apart to saddle 2.", "eV": {"r²SCAN+rVV10": 0.78, "CCSD(T) on a cluster": 1.09, "HSE06-D3(BJ)": 1.16, "rev-vdW-DF2": 0.83, "RPBE": 2.07, "ωB97M-V on a cluster": 1.13}, "agreement": "The slab's 3 methods with dispersion agree on the sign, and span 0.38 eV, or 49% of r²SCAN+rVV10's value. RPBE, without dispersion, has the same sign as r²SCAN+rVV10.", "zero_point_term_to_add_eV": {"r²SCAN+rVV10": 0.02}}, {"quantity": "reverse barrier", "definition": "The energy of saddle 1 less that of the path's end. It's the largest such rise on the way back from the path's end. Each method takes its own largest such value, among the sound states that it calculated, so in HSE06-D3(BJ), RPBE and ωB97M-V on a cluster it's from the path's end to saddle 2.", "eV": {"r²SCAN+rVV10": 0.51, "CCSD(T) on a cluster": 0.49, "HSE06-D3(BJ)": 0.45, "rev-vdW-DF2": 0.37, "RPBE": 0.46, "ωB97M-V on a cluster": 0.43}, "agreement": "The slab's 3 methods with dispersion span 0.14 eV, or 27% of r²SCAN+rVV10's value.", "zero_point_term_to_add_eV": {"r²SCAN+rVV10": -0.02}}, {"quantity": "largest rise", "definition": "Each method's own largest rise from one state to a later one, between the reactants and the products, among the states that it calculated. In r²SCAN+rVV10 it's from the adsorbed complex to saddle 1.", "eV": {"r²SCAN+rVV10": 1.42, "CCSD(T) on a cluster": 1.57, "HSE06-D3(BJ)": 1.63, "rev-vdW-DF2": 1.43, "RPBE": 2.18, "ωB97M-V on a cluster": 1.59}, "agreement": "The slab's 3 methods with dispersion span 0.21 eV, or 15% of r²SCAN+rVV10's value.", "zero_point_term_to_add_eV": {"r²SCAN+rVV10": 0.0}}, {"quantity": "adsorption energy", "definition": "The energy of the adsorbed complex less that of the reactants apart. It's negative where the gas binds, before it reacts. Only places near the reacting sites were searched.", "eV": {"r²SCAN+rVV10": -0.64, "CCSD(T) on a cluster": -0.49, "HSE06-D3(BJ)": -0.47, "rev-vdW-DF2": -0.61, "RPBE": -0.12, "ωB97M-V on a cluster": -0.46}, "agreement": "The slab's 3 methods with dispersion agree on the sign, and span 0.17 eV, or 27% of r²SCAN+rVV10's value. RPBE, without dispersion, has the same sign as r²SCAN+rVV10.", "zero_point_term_to_add_eV": {"r²SCAN+rVV10": 0.02}}, {"quantity": "reaction energy", "definition": "The energy of the path's end less that of the reactants apart. It's negative where the step releases energy. The product is the minimum in which this path ends, and may not be the lowest.", "eV": {"r²SCAN+rVV10": 0.27, "CCSD(T) on a cluster": 0.59, "HSE06-D3(BJ)": 0.71, "rev-vdW-DF2": 0.46, "RPBE": 1.61, "ωB97M-V on a cluster": 0.7}, "agreement": "The slab's 3 methods with dispersion agree on the sign, and span 0.44 eV, or 163% of r²SCAN+rVV10's value. RPBE, without dispersion, has the same sign as r²SCAN+rVV10.", "zero_point_term_to_add_eV": {"r²SCAN+rVV10": 0.04}}], "rate_constants": {"about": "log₁₀ of rates in s⁻¹ over one saddle at one site, by harmonic transition-state theory. Each takes its method's energies, and r²SCAN+rVV10's quantum vibrations of the atoms that the zero-point terms cover, with those under 50 cm⁻¹ raised to that. The spread is that of the methods with dispersion. It isn't the whole error, since tunnelling, other paths, anharmonic motion and the other atoms' entropy are left out. None is given where a barrier is too low for the theory, or from a molecule that the method binds by under 3kT. They haven't been checked against measurements, and aren't rates of growth or etching.", "tables": [{"of": "From the gas over saddle 1. It's for a free site and an ideal gas at 1 Torr, and holds while adsorbed molecules mostly desorb again. None is given where they would mostly fill the site. In HSE06-D3(BJ), RPBE and ωB97M-V on a cluster another of the path's rises is larger, so there the step can be slower than this.", "rates": [{"celsius": 25, "log10_per_second": {"r²SCAN+rVV10": -13.9, "CCSD(T) on a cluster": -19.0, "HSE06-D3(BJ)": -19.3, "rev-vdW-DF2": -14.6, "RPBE": -30.6, "ωB97M-V on a cluster": -18.0}, "spread_in_decades": 5.4}, {"celsius": 250, "log10_per_second": {"r²SCAN+rVV10": -7.9, "CCSD(T) on a cluster": -10.8, "HSE06-D3(BJ)": -10.9, "rev-vdW-DF2": -8.3, "RPBE": -17.4, "ωB97M-V on a cluster": -10.2}, "spread_in_decades": 3.0}, {"celsius": 600, "log10_per_second": {"r²SCAN+rVV10": -4.4, "CCSD(T) on a cluster": -6.2, "HSE06-D3(BJ)": -6.3, "rev-vdW-DF2": -4.7, "RPBE": -10.1, "ωB97M-V on a cluster": -5.8}, "spread_in_decades": 1.9}]}, {"of": "From the adsorbed complex over saddle 1. The molecule can desorb instead, so this doesn't rank gases by how readily they react. In HSE06-D3(BJ), RPBE and ωB97M-V on a cluster another of the path's rises is larger, so there the step can be slower than this.", "rates": [{"celsius": 25, "log10_per_second": {"r²SCAN+rVV10": -12.7, "CCSD(T) on a cluster": -15.2, "HSE06-D3(BJ)": -15.2, "rev-vdW-DF2": -12.9, "RPBE": -20.5, "ωB97M-V on a cluster": -13.8}, "spread_in_decades": 2.5}, {"celsius": 250, "log10_per_second": {"r²SCAN+rVV10": -2.4, "CCSD(T) on a cluster": -3.9, "HSE06-D3(BJ)": -3.9, "rev-vdW-DF2": -2.5, "RPBE": null, "ωB97M-V on a cluster": -3.1}, "spread_in_decades": 1.5}, {"celsius": 600, "log10_per_second": {"r²SCAN+rVV10": 3.0, "CCSD(T) on a cluster": 2.2, "HSE06-D3(BJ)": 2.1, "rev-vdW-DF2": 3.0, "RPBE": null, "ωB97M-V on a cluster": 2.6}, "spread_in_decades": 0.9}]}, {"of": "Backwards from the path's end over saddle 1. In HSE06-D3(BJ), RPBE and ωB97M-V on a cluster another of the path's rises is larger, so there the step can be slower than this.", "rates": [{"celsius": 25, "log10_per_second": {"r²SCAN+rVV10": 4.4, "CCSD(T) on a cluster": 4.7, "HSE06-D3(BJ)": 6.5, "rev-vdW-DF2": 6.8, "RPBE": 10.3, "ωB97M-V on a cluster": 7.6}, "spread_in_decades": 3.2}, {"celsius": 250, "log10_per_second": {"r²SCAN+rVV10": 8.1, "CCSD(T) on a cluster": 8.3, "HSE06-D3(BJ)": 9.3, "rev-vdW-DF2": 9.5, "RPBE": 11.4, "ωB97M-V on a cluster": 9.9}, "spread_in_decades": 1.8}, {"celsius": 600, "log10_per_second": {"r²SCAN+rVV10": 10.0, "CCSD(T) on a cluster": 10.1, "HSE06-D3(BJ)": 10.7, "rev-vdW-DF2": 10.9, "RPBE": 12.0, "ωB97M-V on a cluster": 11.1}, "spread_in_decades": 1.1}]}]}, "notes": ["Where two minima follow each other on the path, the saddle between them wasn't located. They can differ in conformation or in bonding.", "A separate search over sites and conformers found no product of this equation alone that lies more than 0.05 eV below this path's."], "states": {"about": "All of these are r²SCAN+rVV10's, unless a key names another method. An atom's number is its place in the cell, and a bonded neighbour is any atom within about 1.3 times the sum of the covalent radii, which at a saddle can be a mere contact. Energies count from the surface before the step, with any arriving gas far away. An imaginary wavenumber is from DFT's curvature along a direction that the optimiser's model gave, so its size is roughly a lower limit. A slab's gap and edges are those of the whole thin slab at its k-points, surface states and underside included, so they aren't the material's own. Where a molecule has no bound empty level, its LUMO is a state of its box. The dipole is the whole cell's, and is positive where its positive end is on top. Bader's charges are from VASP's smooth valence density, in basins that critic2 found, and in tests lay up to 0.23 e from those of our DFT code (about 6% of Si's, and 10% of H's). ", "in_order": [{"state": "the surface before the step", "is": "a minimum", "lengths_Å": {"Si85–O78": 1.6}, "bonded_neighbours_Å": {"O78": "Si85 1.60, Si66 1.63", "Si85": "F145 1.58, F144 1.58, O77 1.59, O78 1.60"}, "bader_charges_e": {"O78": -1.63, "Si85": 3.27}, "gap_eV": {"r²SCAN+rVV10": 6.22, "HSE06-D3(BJ)": 7.41}, "band_edges_from_the_vacuum_eV": {"r²SCAN+rVV10": {"highest_filled": -8.17, "lowest_empty": -1.95}, "HSE06-D3(BJ)": {"highest_filled": -9.1, "lowest_empty": -1.69}}, "dipole_e_Å": -0.09, "angles_deg": {"Si85–O78–Si66": 138}}, {"state": "the arriving gas", "is": "a molecule of ClF₃", "lengths_Å": {"F147–Cl146": 1.72}, "bonded_neighbours_Å": {"Cl146": "F148 1.61, F147 1.72, F149 1.72", "F147": "Cl146 1.72"}, "bader_charges_e": {"Cl146": 1.3, "F147": -0.47}, "homo_lumo_gap_eV": {"r²SCAN+rVV10": 3.45, "HSE06-D3(BJ)": 5.15}}, {"state": "the adsorbed complex", "is": "a minimum off the path, the lowest that was found with the gas whole, which may lie at another site", "energy_eV": -0.64, "lengths_Å": {"F147–Cl146": 1.71, "Cl146–O136": 2.45, "F149–H138": 1.84}, "bonded_neighbours_Å": {"O136": "H142 0.99, Si90 1.62", "H138": "O132 0.98", "Cl146": "F148 1.63, F147 1.71, F149 1.81", "F147": "Cl146 1.71", "F149": "Cl146 1.81"}, "bader_charges_e": {"O136": -1.46, "H138": 0.69, "Cl146": 1.29, "F147": -0.46, "F149": -0.54, "sum over the atoms from the gas": -0.09}, "gap_eV": {"r²SCAN+rVV10": 3.83, "HSE06-D3(BJ)": 5.29}, "dipole_e_Å": -0.24}, {"state": "the path's start", "is": "a minimum", "energy_eV": -0.46, "lengths_Å": {"Si85–F147": 4.25, "O78–Cl146": 4.64, "F147–Cl146": 1.82, "Si85–O78": 1.6}}, {"state": "saddle 1", "is": "a saddle", "energy_eV": 0.78, "lengths_Å": {"Si85–F147": 1.83, "O78–Cl146": 3.31, "F147–Cl146": 2.04, "Si85–O78": 1.67}, "angles_deg": {"Cl146–F147–Si85": 137, "O78–Si85–F147": 84, "F147–Cl146–O78": 44, "Si85–O78–Cl146": 86}, "bonded_neighbours_Å": {"O78": "Si66 1.59, Si85 1.67", "Si85": "F145 1.62, F144 1.62, F147 1.83, O77 1.67, O78 1.67", "Cl146": "F149 1.64, F148 1.65, F147 2.04", "F147": "Si85 1.83, Cl146 2.04"}, "bader_charges_e": {"O78": -1.62, "Si85": 3.29, "Cl146": 1.31, "F147": -0.71, "sum over the atoms from the gas": -0.18}, "gap_eV": {"r²SCAN+rVV10": 2.99, "HSE06-D3(BJ)": 4.33}, "dipole_e_Å": 0.19}, {"state": "intermediate 1", "is": "a minimum", "energy_eV": 0.62, "lengths_Å": {"Si85–F147": 1.69, "O78–Cl146": 3.28, "F147–Cl146": 2.2, "Si85–O78": 1.7}, "other_bonds_since_the_reactants": "O132–Cl146 formed"}, {"state": "intermediate 2", "is": "a minimum", "energy_eV": 0.68, "lengths_Å": {"Si85–F147": 1.61, "O78–Cl146": 2.15, "F147–Cl146": 2.58, "Si85–O78": 1.9}}, {"state": "saddle 2", "is": "a saddle", "energy_eV": 0.71, "lengths_Å": {"Si85–F147": 1.58, "O78–Cl146": 2.0, "F147–Cl146": 2.59, "Si85–O78": 2.16}, "angles_deg": {"Cl146–F147–Si85": 101, "O78–Si85–F147": 83, "F147–Cl146–O78": 65, "Si85–O78–Cl146": 104}, "bonded_neighbours_Å": {"O78": "Si66 1.66, Si85 2.16, Cl146 2.00", "Si85": "F147 1.58, F145 1.61, F144 1.62, O77 1.61, O78 2.16", "Cl146": "F149 1.66, F148 1.70, O78 2.00", "F147": "Si85 1.58"}, "bader_charges_e": {"O78": -1.3, "Si85": 3.28, "Cl146": 1.21, "F147": -0.83, "sum over the atoms from the gas": -0.47}, "gap_eV": {"r²SCAN+rVV10": 3.23, "HSE06-D3(BJ)": 4.64}, "dipole_e_Å": -0.15}, {"state": "the path's end", "is": "a minimum", "energy_eV": 0.27, "lengths_Å": {"Si85–F147": 1.58, "O78–Cl146": 1.74, "F147–Cl146": 2.79, "Si85–O78": 3.02}, "bonded_neighbours_Å": {"O78": "Si66 1.67, Cl146 1.74", "Si85": "F144 1.57, F145 1.58, F147 1.58, O77 1.61", "Cl146": "F149 1.66, F148 1.86, O78 1.74", "F147": "Si85 1.58"}, "bader_charges_e": {"O78": -1.1, "Si85": 3.28, "Cl146": 1.15, "F147": -0.84, "sum over the atoms from the gas": -0.65}, "gap_eV": {"r²SCAN+rVV10": 3.28, "HSE06-D3(BJ)": 4.71}, "dipole_e_Å": -0.32}]}, "structures": {"about": "Positions in Å of the reacting groups and the atoms that hold them, with the vacuum along +z. The minima and saddles are r²SCAN+rVV10's. The slab is periodic in its plane, so two bonded atoms may be printed a cell apart.", "the path's start": "Si66 4.19 1.03 12.49; O77 1.49 -1.04 13.06; O78 3.77 0.08 13.74; Si85 2.52 -0.78 14.25; F144 1.79 -0.03 15.42; F145 3.11 -2.11 14.87; Cl146 2.13 2.54 17.32; F147 3.87 2.08 17.08; F148 0.50 2.95 17.59; F149 2.37 2.39 18.92", "saddle 1": "Si66 4.11 0.97 12.56; O77 1.60 -1.10 13.12; O78 3.62 0.11 13.80; Si85 2.54 -0.96 14.50; F144 1.37 -1.55 15.46; F145 3.61 -2.14 14.74; Cl146 2.98 2.06 16.40; F147 2.79 0.07 15.99; F148 3.04 3.66 16.79; F149 4.07 1.66 17.55", "saddle 2": "Si66 4.14 1.01 12.64; O77 1.56 -1.29 13.20; O78 3.45 0.37 14.00; Si85 2.21 -1.28 14.67; F144 1.55 -2.53 15.45; F145 3.70 -1.86 14.86; Cl146 3.48 1.61 15.58; F147 1.60 -0.17 15.62; F148 3.51 2.61 16.96; F149 4.77 0.75 16.18", "the path's end": "Si66 4.22 1.11 12.55; O77 1.27 -1.25 13.52; O78 3.66 0.31 13.90; Si85 1.43 -1.32 15.12; F144 0.55 -2.35 15.90; F145 2.91 -1.67 15.52; Cl146 3.61 1.26 15.36; F147 1.11 0.09 15.74; F148 3.77 2.27 16.91; F149 4.84 0.37 16.02"}, "run_times": ["search for the lowest product with the learned potential PET-MAD and D3(BJ), 2 runs (149 atoms): 988 to 1,207 s each on 16 vCPUs (AMD EPYC).", "search for the step's paths with the learned potential PET-MAD and D3(BJ) (149 atoms): 13,436 s on 16 vCPUs (AMD EPYC).", "starts for a second search with the learned potential PET-MAD and D3(BJ) (149 atoms): 815 s on 8 vCPUs (AMD EPYC).", "searches for saddles and their ends with a learned potential, and not DFT (149 atoms): 177 s on one shared H100.", "single points on a second search's paths with the learned potential PET-MAD and D3(BJ) (149 atoms): 153 s on 4 vCPUs (AMD EPYC).", "first guesses at the step's saddles with the learned potential PET-MAD and D3(BJ) (149 atoms): 733 s on 16 vCPUs (AMD EPYC).", "relaxations with a learned potential, and not DFT (149 atoms): 72 s on one shared H100.", "checks of the proposed structures with the learned potential PET-MAD and D3(BJ) (149 atoms): 33 s on 8 vCPUs (AMD EPYC).", "single points of a molecule or a capped cluster in HSE06-D3(BJ), ωB97M-V, r²SCAN+rVV10, in a triple-zeta basis, in PySCF, 6 runs (4 to 14 atoms): 24 to 185 s each on 8 vCPUs (AMD EPYC, Intel Xeon).", "CCSD(T) of a molecule or a capped cluster in a triple-zeta basis, with MP2 in a quadruple-zeta one, in PySCF, 2 runs (4 to 10 atoms): 34 to 137 s each on 8 vCPUs (AMD EPYC, Intel Xeon).", "CCSD(T) of a molecule or a capped cluster in a triple-zeta basis, with MP2 in a quadruple-zeta one, in PySCF, 4 runs (14 atoms): 916 to 2,532 s each on 16 vCPUs (AMD EPYC)."]}